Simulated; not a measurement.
{"formula": "GaN", "space_group": "P6_3mc", "property": "spin–orbit splittings at the band edges", "method": {"name": "r²SCAN with spin–orbit coupling", "program": "dft", "known_error": "In our tests on 11 semiconductors with no atom heavier than tellurium, r²SCAN's split-off energies were typically 5% under the measured ones (in Carrier and Wei, arXiv:cond-mat/0403409), while its gaps are usually too narrow, and its spin splittings have had only one test against measurement (Sakano et al., arXiv:1205.3005)."}, "notes": ["The bands, and so the gap, were made self-consistent with spin–orbit coupling, with no atom moved.", "The remaining notes are on the crystal's structure and ground state.", "The gap in r²SCAN is typically 20 to 30% too narrow, by our tests."], "structure": {"cell": {"a": 3.183, "c": 5.183}, "sites": [["Ga", "2b", "1/3", "2/3", 0], ["N", "2b", "1/3", "2/3", 0.3769]], "relaxed_in": "r²SCAN", "starting_structure": "a calculated one from the Materials Project"}, "values": {"r²SCAN_gap_without_the_coupling_eV": 2.35, "r²SCAN_gap_with_the_coupling_eV": 2.35, "valence_top_at": "Γ", "conduction_bottom_at": "Γ", "valence_spin_splitting_meV": 0, "valence_spin_splitting_coefficient_α_eV_Å": "under 0.05", "conduction_spin_splitting_meV": 0, "conduction_spin_splitting_coefficient_α_eV_Å": "under 0.05"}, "measured": ["The measured band gap is 3.5 eV, at 1.6 K, from photoluminescence excitation spectra, taken here to be of the form with space group P6_3mc (quoted by Mohn et al., Journal of Chemical Theory and Computation, 2026).", "A measured gap includes the effects of vibrations and of spin–orbit coupling, which usually narrow it, and an optical one is lower again by the exciton's binding. Where the gap is indirect, a value that isn't said to be direct or indirect may be the lowest direct gap.", "Measured: band gap 3.44 eV (wurtzite, 300 K).", "Measured: band gap 3.44 eV (hexagonal, 298 K).", "Measured: band gap 3.39 eV (2H, 300 K)."], "ground_state": {"method": "r²SCAN", "program": "dft", "energy_above_hull_meV_per_atom": 0, "magnetic_order": "none"}, "notes_on_the_results": {"notes": ["Without the coupling, the valence edge at Γ has three levels within 35 meV. With it, the second pair of levels there lies 4.4 meV lower than the first, and the third 38 meV lower. The closest fit to one threefold level has a split-off energy of 7.8 meV. That doesn't count as a value, since unrelated levels can fit so small an energy by chance.", "Without the coupling, the conduction edge isn't a threefold level that lies clear of the other bands, so it gets no split-off energy.", "Spins at the valence edge: the band's two branches lie within 1 meV of each other. Near Γ they have no splitting that is linear in k, or one with a coefficient under 0.05 eV Å.", "Spins at the conduction edge: the band's two branches lie within 1 meV of each other. Near Γ they have no splitting that is linear in k, or one with a coefficient under 0.05 eV Å."]}, "run_times": {"this_property": ["r²SCAN+SOC single point with band energies (4 atoms, 245 k-points, with a search for the band edges): 37 s on 4 vCPUs (Intel Xeon)."]}}